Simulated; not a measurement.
{"formula": "TaRuAs", "space_group": "F-43m", "property": "point defect", "of": {"defect": "S on As's site"}, "method": {"name": "r²SCAN supercell at one k-point, searched from several starting structures in PBEsol, corrected for its size, and set against HSE06's band edges", "program": "VASP 6.6.1, with our DFT code for the band edges and the permittivity, and pydefect 0.10.1 for the correction"}, "notes": ["Charges from +1 to −1 were calculated, in a supercell of 48 atoms whose images lie 10.3 Å apart. There, at one mean-value k-point, away from Γ, VASP relaxed ten defect structures with PBEsol, and then, with r²SCAN, the best at each charge that the defect held. A relaxation stops, often at its first step in the second functional, once it is predicted to gain under 4 meV more in the first or 8 meV in the second, and that gain is counted. One that runs out of steps may have up to 50 meV left. The size correction (after Kumagai and Oba) uses a static permittivity of 29.", "Only the nearest neighbours are listed, so longer bonds may be left out."], "caution": "Some of these results are doubtful; see the notes after them.", "structure": {"cell": {"a": 5.934}, "sites": [["Ta", "4a", 0, 0, 0], ["Ru", "4c", 0.25, 0.25, 0.25], ["As", "4b", 0.5, 0.5, 0.5]], "relaxed_in": "r²SCAN", "starting_structure": "a calculated one from the Alexandria database"}, "values": {"host_band_gap_eV": 1.33, "stable_charges": [1, 0], "transition_levels": [{"charges": "+1/0", "above_valence_band_eV": 1.32, "below_conduction_band_eV": 0.0, "kind": "shallow donor"}], "formation_energy_with_fermi_level_at_valence_band_top_eV": {"+1": 1.07, "0": 2.39}, "formation_energy_with_fermi_level_in_mid_gap_eV": 1.73, "growth_for_these_energies": {"favours_the_defect": "most", "chemical_potentials_from_elements_at_0_K_eV": {"S": -1.62, "As": -0.67}, "in_equilibrium_with": ["solid Ta₃Ru₅ (structure by analogy)", "solid Ta₅S₈ (structure by analogy)", "solid Ta₂Ru₅As (structure by analogy)"]}}, "ground_state": {"method": "r²SCAN", "program": "our DFT code", "energy_above_hull_meV_per_atom": 0, "magnetic_order": "none"}, "notes_on_the_results": {"notes": ["Aligned by the mean electrostatic potential, HSE06's valence-band top lies 0.28 eV below r²SCAN's, and its conduction-band bottom 0.18 eV above r²SCAN's, whose gap is 0.87 eV with the supercell's settings. These values leave out spin–orbit coupling, which narrows the ground state's gap by 0.02 eV. Unless it is said below, a deep level stays put while those edges move, so its depth changes by that edge's shift.", "The level (+1/0) is shallow: no deeper state of its electron was found by a search that began in PBEsol, and a hydrogen-like model with a calculated band mass of 0.32 free-electron masses binds it by under 0.01 eV.", "At a charge of +1, it has 4 Ru at 2.52 Å and 6 Ta at 2.98 Å, where As had 4 Ru at 2.57 Å and 6 Ta at 2.97 Å.", "This method can miss carriers that trap themselves on low-spin Co in its oxides, so it may miss one on Ru here, and a shallow level may in truth be deep. At a charge of −1 the extra electrons spread widely from each of the search's usual starting structures that settled in PBEsol, whose conduction band lies too low. So four distorted starting structures were relaxed again at a k-point where that band lies 0.45 eV higher. The lowest structure that kept those electrons localised gave no such state back at the usual k-point, with its atoms held. A DX centre isn't ruled out.", "With the Fermi level at the valence-band top, the formation energy is 4.25 eV at a charge of −1. By these runs that charge is never stable, and in a larger cell the defect may not keep it.", "The remaining notes are on the crystal's structure and ground state.", "At its size, the gap in r²SCAN is typically 20 to 40% too narrow, by our tests, and can be under half the real one."], "on_the_method": {"known_error": "Twenty donors' levels were 0.15 eV from measured ones on average, but the seven deeper than 0.1 eV were 0.4 off and the worst 1.4; formation energies were 0.5 eV off for Schottky and Frenkel pairs, nearly all in halides, and a like calculation of neutral oxygen vacancies was 0.8 eV off."}}, "run_times": {"this_property": ["Our DFT code, r²SCAN single point (3 atoms, 6×6×6 k-mesh): 5 s on 4 vCPUs (Intel Xeon).", "Our DFT code, HSE06 single point with band energies (3 atoms, 7×7×7 k-mesh, bands at 4 k-points): 38 s on 16 vCPUs (AMD EPYC).", "Our DFT code, r²SCAN single point with band energies (3 atoms, 7×7×7 k-mesh, bands at 4 k-points): 4 s on 4 vCPUs (AMD EPYC).", "Our DFT code, r²SCAN DFPT Γ-point phonons, permittivity and Born charges with their ground state (3 atoms, 432 k-points, further k-points of its own for the field's response): 23 s on 4 vCPUs (AMD EPYC).", "pydefect, finite-size charge corrections, 11 runs: 2 to 3 s each on 4 vCPUs (AMD EPYC), summing to 29 s.", "Its runs, timed or not, include those on the perfect crystal, and any on an element, but not those behind its hull of competing phases."]}}